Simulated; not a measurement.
{"formula": "Sc2Te3", "space_group": "Fdd2", "property": "electric field gradients and quadrupole couplings", "method": {"name": "r²SCAN+rVV10", "program": "dft", "known_error": "In our tests on 74 crystals, 83 quadrupole couplings of various elements lay typically 10% from the measured ones, and within 25% four times in five, though small ones can be far off."}, "notes": ["The gradients are for atoms at rest. Vzz is the tensor's principal value of largest size. A coupling is the size of eQVzz/h, for the isotope's tabulated quadrupole moment Q (Stone, IAEA, INDC(NDS)-0833, 2021). A site's number counts its element's sites in the structure's order.", "Spin–orbit coupling is left out, which can move the gradients at and beside Te. In our tests it moved some heavy elements' by next to nothing, and Bi's in Bi₂Se₃ by over half.", "The remaining notes are on the crystal's structure and ground state.", "Without spin–orbit coupling, a narrow gap in r²SCAN+rVV10 of a compound of Sb, Te, Hg or Tl can be too wide as well as too narrow.", "With spin–orbit coupling a gap in r²SCAN+rVV10 is usually too narrow, so it needn't be nearer the real one than the gap without."], "caution": "Some of these results are doubtful; see the notes after them.", "values": {"sites": {"Sc": {"Vzz_1e21_V_per_m2": 1.52, "asymmetry": 0.57, "Vzz_axis": "at 50° to its shortest bond (to Te)", "isotope": "45Sc", "quadrupole_coupling_size_MHz": 8.1, "highest_NQR_line_MHz": 1.68}, "Te1": {"Vzz_1e21_V_per_m2": -3.45, "asymmetry": 0.93}, "Te2": {"Vzz_1e21_V_per_m2": -5.2, "asymmetry": 0.85}}}, "structure": {"cell": {"a": 11.969, "b": 12.85, "c": 7.962}, "sites": [["Sc", "16b", 0.0473, 0.1323, 0], ["Te", "8a", 0, 0, 0.6984], ["Te", "16b", 0.0773, 0.1983, 0.351]], "relaxed_in": "r²SCAN+rVV10", "starting_structure": "a calculated one from the Alexandria database"}, "ground_state": {"method": "r²SCAN+rVV10", "program": "dft", "energy_above_hull_meV_per_atom": 96, "magnetic_order": "none"}, "notes_on_the_results": {"notes": ["Where the asymmetry is near 1, Vzz's sign and axis say little.", "The remaining notes are on the crystal's structure and ground state.", "The crystal lies 96 meV per atom above another structure of this formula, a measured one (COD 9008008) in space group Fddd."]}, "run_times": {"this_property": ["r²SCAN+rVV10 single point with electric field gradients (10 atoms, 189 k-points): 38 s on 4 vCPUs (AMD EPYC)."]}}